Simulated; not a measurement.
{"formula": "SrNiO3", "space_group": "P6_3/mmc", "property": "surface energy and band edges", "of": {"face": "(1 1 -2 0)", "termination": "O, with SrNiO at 1.24 Å beneath it as cut"}, "method": {"name": "r²SCAN+U (U = 2.4 eV on Ni) on a slab, with HSE06 for the band edges that are marked so", "program": "dft", "known_error": "In our tests on ten faces, ionisation energies were on average 0.4 eV off in HSE06 and 0.8 in r²SCAN, and up to 1.1 and 1.7 too low (MgO), and seven faces' affinities 0.3 and 0.4 eV off on average, and up to 0.9 and 1.2; the surface energy is untested. No slab in those tests had a U."}, "notes": ["The band edges are the crystal's own, and leave out the face's states in the gap.", "The cut breaks 36.3 Sr–O (2.69 to 2.90 Å) bonds per nm², for the two new faces together.", "With a U, the d or f electrons at a face may have several states, and no other was sought.", "The slab is bare and stoichiometric. A learned potential (PET-OMat) chose its cut and starting positions, from which r²SCAN+U relaxed it, with its middle held. A reconstruction may have been missed.", "The remaining notes are on the crystal's structure and ground state.", "In a compound of low-spin Fe, Co or Ni without moments, the gap in r²SCAN+U can be too wide as well as too narrow."], "caution": "Some of these results are doubtful; see the notes after them.", "values": {"surface_energy_J_per_m2": 1.1, "ionisation_energy_eV": 6.5, "electron_affinity_eV": 4.74, "ionisation_energy_hse06_eV": 7.42, "electron_affinity_hse06_eV": 4.39, "gap_at_face_eV": 1.19, "filled_surface_states_above_valence_top_eV": 0.57, "tensile_surface_stress_averaged_over_directions_N_per_m": -0.4, "outer_atoms_move_out_from_slab_middle_A": {"O": -0.12}}, "structure": {"cell": {"a": 5.379, "c": 4.734}, "sites": [["Sr", "2c", "1/3", "2/3", 0.25], ["Ni", "2a", 0, 0, 0], ["O", "6h", 0.8459, 0.6918, 0.25]], "relaxed_in": "r²SCAN+U (U = 2.4 eV on Ni)", "starting_structure": "a calculated one from the Materials Cloud three-dimensional crystals database, as copied in the data set Massive Atomic Diversity", "slab": {"atoms": 60, "thickness_A": 16.1, "surface_cell": {"a": 4.73, "b": 9.32, "gamma": 90.0}}}, "ground_state": {"method": "r²SCAN+U", "program": "dft", "energy_above_hull_meV_per_atom": 17, "magnetic_order": "none"}, "notes_on_the_results": {"notes": ["Relaxed in the learned potential, the crystal itself gains a little by distorting, which may have lowered this surface energy by up to 0.10 J/m².", "The band edges in HSE06 rest on its gap for the crystal, of 3.03 eV. If this gap lies between the filled and the empty d levels of Ni, HSE06 may overstate it, since in pyrite it sets such levels over 1 eV farther apart than GW does (Zhang and Jiang, 2021, Front. Chem. 9, 747972).", "The remaining notes are on the crystal's structure and ground state.", "The crystal lies 17 meV per atom above another structure of this formula, one from our own calculations in space group Pnma."]}, "run_times": {"this_property": ["The learned potential PET-OMat, first guess at the structure, which DFT may not use (10 atoms): 13 s on 4 vCPUs (AMD EPYC).", "The learned potential PET-OMat, screening and relaxations of candidate slabs, 3 runs (at most 128 atoms): from 1.9 min (1 face) to 5.7 min (12 faces) on 16 vCPUs, summing to 9.9 min.", "r²SCAN+U relaxation in a fixed cell, 7 runs (cell with vacuum): from 23 s (30 atoms, 12 k-points, 4 steps) to 25 min (80 atoms, 28 k-points, 8 steps) on 16 vCPUs, summing to 57 min.", "r²SCAN+U single point, 6 runs: from 10 s (10 atoms, 135 k-points) to 2.6 min (40 atoms, 15 k-points, cell with vacuum) on 4 vCPUs (AMD EPYC), summing to 6.2 min.", "r²SCAN+U single point, 5 runs: from 24 s (50 atoms, 20 k-points, cell with vacuum) to 3.6 min (50 atoms, 66 k-points, cell with vacuum) on 16 vCPUs (AMD EPYC), summing to 11 min.", "r²SCAN+U single point (80 atoms, 66 k-points, cell with vacuum): 17 min on 32 vCPUs (AMD EPYC).", "r²SCAN+U single point with band energies, 2 runs (cell with vacuum): 58 s (60 atoms, 15 k-points, bands at 18 k-points) and 2.2 min (50 atoms, 20 k-points, bands at 28 k-points) on 16 vCPUs (AMD EPYC).", "r²SCAN+U single point with band energies, 2 runs (10 atoms, bands at 1 k-point): 8 s (80 k-points) and 9 s (5×5×5 k-mesh) on 4 vCPUs (AMD EPYC).", "r²SCAN+U single point with band energies (80 atoms, 66 k-points, bands at 18 k-points, cell with vacuum): 18 min on 32 vCPUs (AMD EPYC).", "HSE06 single point with band energies (10 atoms, 5×5×5 k-mesh, bands at 2 k-points): 25 s on 16 vCPUs (AMD EPYC).", "HSE06 single point, 3 runs (cell with vacuum): from 3.0 min (30 atoms, 9 k-points) to 20 min (50 atoms, 8 k-points) on 16 vCPUs (AMD EPYC), summing to 31 min.", "Together these used 49 vCPU-hours.", "These runs were for 3 cuts of its faces together."]}}